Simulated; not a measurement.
{"material": "amorphous B₆₈Al₃₂ oxynitride with 38% N", "family": "silicate glasses and oxynitrides", "design": {"base": "B", "second": "Al", "second_percent": 32, "third": null, "third_percent": 0, "fourth": null, "fourth_percent": 0, "nitrogen": 38}, "nominal_atomic_percent": {"Al": 14.16, "B": 30.08, "N": 21.19, "O": 34.57}, "method": "One cell of this glass, which learned potentials quenched from the melt and DFT then relaxed. One cell's values scatter about the glass's. Springs kept the hot anions from pairing. So fast a quench leaves more disorder than a real glass has, and the composition may really crystallise or unmix. VASP then calculated the cells in r²SCAN+rVV10 at one k-point, without spin. A cell counts as relaxed if no force is over 0.15 eV/Å. A learned potential proposes how the ions follow a strain or a field, and directions in which it slides are pinned. That can leave one cell's modulus a fifth too high. The moduli are Voigt's averages, an upper bound. Neighbours are counted within 1.32 times the cation's usual distance to its three nearest anions, and their means are over the cations. The mean bond length averages each kind of bond's median. The formation energy is from the elements' crystals and molecules, whose runs had their own cutoff and k-meshes, with no correction. The electrons' responses are plain r²SCAN's. The spectrum is of independent electrons on a finer mesh, with the empty bands raised by HSE06's shift. Tauc's line is fitted where α is 30,000 to 200,000 per cm, and no gap is given where it ends well below the cells' lowest transitions. The index is at 633 nm, from ε∞ in a finite field, with that spectrum's dispersion.", "check_against_measurements": {"summary": "Against measurements on dense films and bulk glasses of oxides and oxynitrides, this method's mean error, and its root-mean-square error in a change, were: density 1% low and 5% (45 cases); Young's modulus 18% low and 21% (29 cases); index 1% high and 3% (34 cases); dielectric constant κ 3% low and 37% (76 cases); Tauc gap 13% low and 23% (31 cases, and 1 with no value). Over amorphous materials of all sorts, they were 1% high and 2% for 50 bond lengths, and 1% high and 13% for 53 coordination numbers. No formation energy or thermal conductivity was compared.", "properties": {"density": {"bar": "met", "least_change_taken_as_resolved": "12%"}, "Young's modulus": {"bar": "missed, with an error in a change of 21% (23% among films), against a bar of 11% and 64% for predicting no change", "least_change_taken_as_resolved": "26%"}, "refractive index": {"bar": "missed, with an error in a change of 4.1% among films, against a bar of 3.5% and 19% for predicting no change", "least_change_taken_as_resolved": "7%"}, "dielectric constant κ": {"bar": "missed, with an error in a change of 37% (45% among films), against a bar of 15% and 90% for predicting no change", "least_change_taken_as_resolved": "57%"}, "Tauc gap": {"bar": "missed, with an error in a change of 23%, against a bar of 9% and 39% for predicting no change", "least_change_taken_as_resolved": "26%"}, "mean bond length": {"bar": "missed, with an error in a change of 2.7% among films, against a bar of 2% and 22% for predicting no change", "least_change_taken_as_resolved": "4%"}, "mean coordination number": {"bar": "missed, with an error in a change of 13% (15% among films), against a bar of 10% and 69% for predicting no change", "least_change_taken_as_resolved": "17%"}}}, "atoms_in_the_cell": {"Al": 14, "B": 29, "N": 21, "O": 33}, "density_g_per_cm3": 2.514, "youngs_modulus_gpa": 119.114, "mean_coordination": 3.465, "mean_bond_length_angstrom": 1.586, "formation_energy_ev_per_atom": -2.076, "static_dielectric_constant": 6.307, "refractive_index": 1.743, "tauc_gap_ev": 5.245, "bulk_modulus_gpa": 92.815, "shear_modulus_gpa": 46.308, "electronic_dielectric_constant": 2.976, "hse06_gap_between_levels_at_gamma_ev": 5.024, "failures": [], "structure_from_the_learned_potential": {"cubic_cell_side_angstrom": 10.01, "positions_angstrom": {"Al": [[4.367, 1.536, 5.961], [7.991, 3.826, 3.276], [4.157, 8.723, 5.217], [5.25, 10.007, 9.471], [2.422, 6.365, 7.902], [7.306, 6.337, 9.231], [9.742, 0.954, 4.694], [8.857, 7.908, 3.928], [2.818, 2.544, 1.716], [1.882, 6.096, 1.02], [5.382, 6.111, 6.759], [0.969, 5.042, 3.317], [4.633, 6.936, 9.835], [3.959, 9.102, 2.062]], "B": [[9.96, 2.486, 9.165], [4.207, 2.522, 8.471], [6.15, 9.384, 3.393], [0.678, 6.36, 5.81], [0.028, 0.069, 2.635], [7.416, 1.705, 5.462], [2.357, 9.499, 6.171], [8.812, 4.19, 0.435], [8.962, 6.306, 1.628], [3.28, 4.307, 9.717], [6.708, 7.339, 1.875], [2.002, 2.547, 4.402], [3.769, 0.894, 3.497], [0.394, 2.744, 6.744], [7.193, 8.587, 8.037], [5.469, 4.759, 4.473], [3.099, 5.431, 5.316], [5.564, 3.451, 2.428], [6.472, 1.104, 1.751], [6.767, 8.247, 5.702], [9.441, 2.172, 1.64], [1.404, 8.55, 1.509], [1.813, 8.615, 9.107], [9.37, 3.56, 5.221], [1.634, 8.674, 3.882], [3.317, 4.444, 3.099], [8.816, 4.346, 7.876], [1.053, 0.661, 7.889], [0.467, 0.35, 0.245]], "N": [[3.457, 0.898, 2.101], [0.595, 1.998, 7.95], [2.013, 3.461, 3.257], [8.795, 3.451, 1.64], [4.72, 9.726, 3.847], [6.23, 4.298, 3.334], [0.219, 9.264, 3.872], [9.474, 3.816, 6.684], [3.072, 5.779, 9.592], [1.144, 9.868, 9.072], [3.165, 1.681, 4.557], [9.982, 1.68, 0.353], [2.266, 8.342, 2.609], [3.988, 4.851, 4.391], [2.36, 8.527, 5.11], [9.247, 3.725, 9.156], [0.397, 9.519, 1.392], [0.3, 6.041, 1.923], [0.722, 2.486, 5.29], [8.066, 7.159, 2.357], [9.59, 1.378, 2.835]], "O": [[2.747, 5.572, 2.444], [4.298, 8.629, 0.303], [8.413, 5.571, 0.494], [8.064, 2.861, 4.825], [5.46, 7.716, 5.827], [8.353, 0.774, 5.745], [7.829, 7.989, 9.063], [2.318, 3.589, 0.368], [3.693, 9.888, 6.517], [6.118, 5.098, 5.612], [1.253, 0.104, 6.64], [2.561, 8.087, 8.135], [3.558, 5.887, 6.574], [7.599, 8.193, 6.731], [7.855, 5.286, 7.923], [3.963, 2.694, 7.159], [4.212, 3.655, 2.206], [5.596, 6.481, 8.425], [0.882, 6.288, 7.131], [6.093, 1.659, 5.646], [6.137, 6.629, 0.808], [1.729, 5.636, 4.993], [5.83, 8.257, 2.451], [6.855, 0.486, 2.932], [7.168, 8.656, 4.45], [4.375, 3.735, 9.174], [9.705, 6.898, 5.087], [1.693, 7.856, 0.307], [6.118, 9.396, 8.104], [6.435, 0.396, 0.637], [6.175, 2.453, 1.745], [9.447, 4.491, 4.139], [4.235, 1.337, 9.104]]}}, "structure_relaxed_by_dft": {"cubic_cell_side_angstrom": 9.998, "positions_angstrom": {"Al": [[4.339, 1.522, 5.977], [7.977, 3.823, 3.271], [4.148, 8.692, 5.223], [5.269, 0.004, 9.471], [2.417, 6.359, 7.882], [7.286, 6.325, 9.228], [9.715, 0.95, 4.698], [8.845, 7.901, 3.93], [2.805, 2.525, 1.686], [1.885, 6.131, 1.03], [5.383, 6.083, 6.754], [0.965, 5.023, 3.296], [4.625, 6.937, 9.825], [3.966, 9.087, 2.073]], "B": [[9.966, 2.5, 9.16], [4.218, 2.538, 8.474], [6.136, 9.374, 3.404], [0.669, 6.337, 5.799], [0.026, 0.077, 2.632], [7.382, 1.709, 5.459], [2.338, 9.455, 6.183], [8.813, 4.201, 0.434], [8.949, 6.314, 1.629], [3.29, 4.309, 9.694], [6.691, 7.324, 1.883], [1.989, 2.534, 4.387], [3.768, 0.902, 3.499], [0.388, 2.75, 6.742], [7.208, 8.58, 8.043], [5.459, 4.75, 4.447], [3.096, 5.414, 5.3], [5.563, 3.459, 2.396], [6.49, 1.107, 1.747], [6.769, 8.23, 5.708], [9.433, 2.178, 1.64], [1.398, 8.542, 1.514], [1.814, 8.616, 9.09], [9.363, 3.554, 5.211], [1.635, 8.646, 3.892], [3.308, 4.417, 3.083], [8.793, 4.345, 7.865], [1.055, 0.671, 7.877], [0.473, 0.361, 0.248]], "N": [[3.471, 0.896, 2.101], [0.607, 2.011, 7.944], [2.001, 3.434, 3.23], [8.793, 3.461, 1.639], [4.714, 9.709, 3.859], [6.221, 4.322, 3.296], [0.225, 9.26, 3.872], [9.451, 3.815, 6.675], [3.061, 5.779, 9.582], [1.152, 9.871, 9.062], [3.149, 1.671, 4.565], [9.986, 1.692, 0.36], [2.266, 8.326, 2.611], [3.976, 4.818, 4.377], [2.347, 8.475, 5.126], [9.244, 3.735, 9.144], [0.393, 9.51, 1.393], [0.302, 6.069, 1.924], [0.707, 2.49, 5.275], [8.047, 7.15, 2.369], [9.572, 1.38, 2.843]], "O": [[2.737, 5.552, 2.432], [4.307, 8.633, 0.302], [8.402, 5.577, 0.494], [8.037, 2.855, 4.81], [5.462, 7.692, 5.832], [8.327, 0.78, 5.752], [7.836, 7.97, 9.071], [2.336, 3.552, 0.321], [3.681, 9.862, 6.515], [6.109, 5.086, 5.59], [1.242, 0.109, 6.626], [2.551, 8.081, 8.109], [3.556, 5.874, 6.562], [7.608, 8.182, 6.734], [7.809, 5.268, 7.918], [3.914, 2.684, 7.167], [4.203, 3.631, 2.18], [5.582, 6.492, 8.416], [0.874, 6.25, 7.124], [6.058, 1.662, 5.655], [6.121, 6.609, 0.811], [1.719, 5.614, 4.976], [5.813, 8.247, 2.45], [6.844, 0.489, 2.942], [7.164, 8.642, 4.453], [4.41, 3.771, 9.152], [9.682, 6.888, 5.083], [1.701, 7.86, 0.304], [6.14, 9.404, 8.101], [6.475, 0.396, 0.631], [6.199, 2.458, 1.737], [9.434, 4.484, 4.121], [4.279, 1.366, 9.129]]}}, "run_times": ["melt and quench on the learned potential PET-MAD-S 1.6 (with VASP's single points, to correct its pressure), 6 runs (95 to 104 atoms): 4,840 to 8,359 s each on 4 vCPUs (AMD EPYC).", "r²SCAN+rVV10 relaxation in VASP, 6 runs (95 to 104 atoms): 154 to 481 s each on 16 vCPUs (AMD EPYC, Intel Xeon).", "r²SCAN response to a field in VASP, 4 runs (95 to 104 atoms): 687 to 1,040 s each on 16 vCPUs (AMD EPYC).", "r²SCAN response to a field in VASP (again, by damped steps, as the Born charges had missed their sum rule) (104 atoms): 675 s on 16 vCPUs (Intel Xeon).", "r²SCAN+rVV10 force constants in VASP, 4 runs (95 to 104 atoms): 441 to 567 s each on 16 vCPUs (AMD EPYC).", "r²SCAN+rVV10 elastic constants in VASP, 5 runs (95 to 104 atoms): 520 to 950 s each on 16 vCPUs (AMD EPYC, Intel Xeon).", "HSE06 levels in VASP, 4 runs (95 to 104 atoms): 85 to 105 s each on 16 vCPUs (AMD EPYC, Intel Xeon).", "r²SCAN optical spectrum in VASP, 4 runs (95 to 104 atoms): 218 to 407 s each on 16 vCPUs (AMD EPYC, Intel Xeon).", "r²SCAN+rVV10 elastic constants in VASP, with no result: 988 s on 16 vCPUs (AMD EPYC)."]}